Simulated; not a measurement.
{"material": "amorphous Sn₅₄Al₂₄Zn₂₂ oxide", "nominal_atomic_percent": {"Al": 9.02, "O": 62.41, "Sn": 20.3, "Zn": 8.27}, "how_its_cells_were_made": "The learned potential PET-MAD-S 1.6 cooled 6 melts of about 99 atoms (starting temperature 3500 to 4000 K) at 77 to 88 K/ps, with its pressure corrected to DFT's, to 45% of their starting temperature, and then to 300 K in a few ps. VASP, in r²SCAN+rVV10 without spin, then relaxed each glass's atoms and volume at 0 K. Springs kept the hot anions from pairing. So fast a quench leaves more disorder than a real glass has, and the composition may really crystallise or unmix.", "cell": "Number 6 of 6. One cell's values scatter about the glass's.", "atoms_in_the_cell": {"Al": 10, "O": 63, "Sn": 20, "Zn": 8}, "structure": {"method": "A learned potential's quench, last relaxed in r²SCAN+rVV10 by our DFT code.", "cubic_cell_side_angstrom": 10.762, "positions_angstrom": {"Al": [[1.72, 6.97, 8.76], [3.03, 9.73, 9.57], [7.28, 2.61, 4.66], [3.78, 2.0, 8.39], [8.93, 6.62, 3.38], [3.46, 4.77, 7.16], [6.55, 0.17, 2.96], [10.1, 6.66, 0.69], [2.61, 3.14, 1.86], [2.98, 4.32, 10.21]], "O": [[9.01, 0.59, 6.9], [7.39, 7.35, 6.4], [0.3, 7.98, 8.49], [4.05, 2.85, 3.09], [7.86, 10.75, 4.32], [1.6, 5.37, 9.45], [10.62, 6.84, 3.7], [0.59, 4.58, 5.05], [6.01, 3.91, 4.72], [2.89, 8.82, 2.3], [5.78, 9.31, 3.75], [7.82, 4.74, 7.05], [9.91, 0.32, 0.29], [1.4, 10.11, 10.19], [2.95, 5.2, 2.09], [8.24, 8.24, 3.32], [2.44, 6.83, 4.33], [6.38, 9.79, 7.02], [9.18, 8.97, 5.81], [7.59, 10.58, 1.52], [7.16, 0.09, 9.41], [10.49, 10.55, 3.29], [5.03, 0.18, 1.9], [4.79, 9.69, 10.13], [0.71, 1.29, 5.85], [2.18, 1.33, 1.63], [3.17, 0.82, 4.4], [3.27, 0.94, 9.67], [6.46, 2.17, 0.31], [6.69, 7.92, 0.17], [6.75, 1.98, 3.09], [6.21, 1.65, 5.76], [0.43, 2.03, 9.1], [6.9, 5.03, 9.94], [3.03, 9.48, 7.8], [8.91, 2.86, 5.16], [3.53, 1.35, 6.82], [1.26, 3.44, 2.95], [8.06, 2.38, 8.62], [10.36, 6.45, 6.45], [3.66, 9.09, 5.4], [5.54, 2.16, 8.34], [6.5, 4.86, 1.78], [8.22, 5.55, 4.56], [8.97, 5.93, 1.8], [1.56, 3.39, 0.2], [9.84, 8.39, 0.74], [3.29, 3.67, 8.56], [2.63, 7.94, 9.98], [5.25, 4.9, 7.25], [3.12, 3.83, 5.72], [5.41, 7.49, 8.4], [0.94, 6.46, 1.32], [9.33, 3.06, 0.19], [2.84, 6.48, 7.38], [4.8, 7.28, 1.89], [8.52, 8.62, 8.92], [5.08, 6.96, 5.26], [0.87, 9.47, 5.71], [4.0, 5.79, 10.48], [9.72, 5.65, 10.07], [10.4, 3.88, 7.62], [4.01, 3.23, 0.57]], "Sn": [[4.35, 2.42, 5.08], [0.01, 4.02, 9.61], [2.83, 7.03, 1.03], [4.04, 7.96, 3.77], [7.08, 0.89, 7.48], [8.25, 1.38, 10.59], [4.19, 7.98, 6.97], [5.58, 3.12, 1.87], [6.54, 8.93, 9.13], [5.81, 6.16, 0.42], [7.25, 8.97, 5.14], [2.44, 10.62, 6.05], [9.23, 9.64, 2.11], [6.51, 5.6, 5.73], [6.65, 3.87, 8.41], [9.98, 10.72, 5.2], [1.14, 1.21, 10.74], [1.31, 5.45, 3.3], [9.59, 4.63, 5.93], [9.3, 7.73, 7.4]], "Zn": [[3.13, 0.02, 2.6], [10.43, 9.27, 9.86], [4.98, 0.88, 10.74], [10.23, 1.97, 7.43], [0.81, 7.62, 5.2], [1.21, 2.79, 4.76], [8.28, 4.58, 0.63], [5.46, 9.11, 1.22]]}}, "density": {"method": "The volume that VASP's r²SCAN+rVV10 gave after the learned potential's quench.", "known_error": "It was 4% from the measured density (root mean square) in 45 oxide glasses and dense films.", "g_per_cm3": 5.56}, "thermal_conductivity": {"method": "Calculated by the harmonic theory of Allen and Feldman, in r²SCAN+rVV10 without spin, by our plane-wave PAW DFT code. That relaxed the cell's atoms again at its volume, to 0.003 eV/Å, and found its force constants by perturbation theory, at 500 eV and Γ. They were interpolated to 4×4×4 wavevectors, with the long-ranged forces of the Born charges. A mode's diffusivity sums its couplings to the others by the heat flux, and we gave that sum's delta function a Gaussian's standard deviation of 1.2 meV, which is four spacings of the lower half of the modes. The modes have Bose–Einstein statistics, and the structure is frozen at every temperature. Anharmonicity, the long free paths of sound waves, any electrons' heat and a film's interfaces are left out.", "known_error": "It usually reads low, and it failed its check on films. For about 55 bulk oxide glasses at room temperature, it gave a median 0.8 of the measured value, and 0.65 to 1.1 for eight in ten. About a quarter of those were measured as diffusivities, which we multiplied by our own heat capacities. For 19 oxide and nitride films the median was 0.8 too, but that range was 0.5 to 1.6, and it predicted the changes between one laboratory's films no better than assuming none. In–Zn and In–Ga–Zn oxides read 0.45 to 0.75, and no oxide of Hf or Zr could be checked. Other temperatures are nearly unchecked, and the cold values can be much lower still, as Si₃N₄'s was at 100 K.", "at_300_k_w_per_m_k": 0.772, "along_x_y_and_z_at_300_k_w_per_m_k": [0.738, 0.825, 0.754], "by_temperature_w_per_m_k": {"100 K": 0.404, "150 K": 0.547, "200 K": 0.649, "250 K": 0.721, "300 K": 0.772, "400 K": 0.837, "500 K": 0.873, "600 K": 0.895}}, "dielectric_response": {"method": "Perturbation theory in r²SCAN+rVV10 by our DFT code, on a shifted 2×2×2 mesh, with the ions' part from the harmonic modes at Γ. One soft mode can dominate that part in a cell.", "known_error": "These weren't themselves checked against measurements. In 356 oxide cells both constants were a median 2% above those of a method in VASP, whose static constant erred by about 25% against measured oxides. That one was 1.6 to 1.8 times too high for five of nine films with much La or Zr, and only 0.4 to 0.6 of the four highest measured constants, those of Nb₂O₅, SrTa₂O₆, LaLuO₃ and a bismuth borate.", "electronic_dielectric_constant": 3.82, "static_dielectric_constant": 13.4, "mean_born_charges_e": {"Al": 2.89, "O": -1.99, "Sn": 3.96, "Zn": 2.18}}, "run_times": ["r²SCAN+rVV10 relaxation, perturbation theory with a field and Allen–Feldman sums in our DFT code (101 atoms): 519 s on 16 vCPUs (AMD EPYC)."]}